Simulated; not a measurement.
{"formula": "SrAl2Te2Se2", "space_group": "Cccm", "property": "surface energy and band edges", "of": {"face": "(0 2 1)", "terminations": ["Te (out of TeSe), with Sr at 0.48 Å, Se (out of TeSe) at 0.91 Å, Al at 1.70 Å, Al at 1.81 Å and TeSe at 2.58 Å beneath it as cut", "Te (out of TeSe), with Se (out of TeSe) at 0.91 Å, Al at 1.71 Å, Al at 1.81 Å and TeSe at 2.58 Å beneath it as cut"]}, "method": {"name": "r²SCAN+rVV10 on a slab", "program": "dft"}, "notes": ["The cut isn't flat, but goes round some atoms.", "The cut breaks 4.9 Sr–Se (3.44 Å) and 4.9 Sr–Te (3.36 Å) bonds per nm², for the two new faces together.", "The slab's two sides differ, so its energy and stress are their means, and any pair of numbers is in the order of the terminations.", "The slab is bare and stoichiometric. A learned potential (PET-OMat) chose its cut.", "The values leave out spin–orbit coupling.", "The remaining notes are on the crystal's structure and ground state.", "The gap in r²SCAN+rVV10 is typically 20 to 30% too narrow, by our tests."], "caution": "Some of these results are doubtful; see the notes after them.", "values": {"mean_surface_energy_J_per_m2": null, "ionisation_energy_eV": null, "electron_affinity_eV": null}, "structure": {"cell": {"a": 6.496, "b": 11.502, "c": 11.281}, "sites": [["Sr", "4a", 0, 0, 0.25], ["Al", "8l", 0.0169, 0.2553, 0], ["Te", "8l", 0.2449, 0.9217, 0], ["Se", "8k", 0.25, 0.25, 0.1651]], "relaxed_in": "r²SCAN+rVV10", "starting_structure": "a calculated one, made by putting other elements into a structure from the Materials Project or the Crystallography Open Database and relaxing it with the learned potential PET-OMat", "slab": {"atoms": 42, "thickness_A": 15.4, "surface_cell": {"a": 6.5, "b": 13.07, "gamma": 75.6}}}, "ground_state": {"method": "r²SCAN+rVV10", "program": "dft", "energy_above_hull_meV_per_atom": 27, "magnetic_order": "none"}, "notes_on_the_results": {"notes": ["As cut, the slab has an electric field inside, from a polar cut or from charge that passes between its sides, and it wasn't relaxed. Another termination of this face needn't have one. Such a field tilts a slab's levels, and makes its energy depend on its thickness. So its figures are unreliable, and none is given as a value."], "on_the_method": {"known_error": "None applies, since it gives no value."}}, "run_times": {"this_property": ["The learned potential PET-OMat, first guess at the structure, which DFT may not use (14 atoms): 14 s on 4 vCPUs (AMD EPYC).", "The learned potential PET-OMat, screening and relaxations of candidate slabs, 4 runs (at most 128 atoms): from 58 s (1 face) to 5.4 min (12 faces) on 16 vCPUs, summing to 10 min.", "r²SCAN+rVV10 relaxation in a fixed cell (42 atoms, 3 k-points, cell with vacuum, 4 steps): 97 s on 4 vCPUs (Intel Xeon 6975P-C).", "r²SCAN+rVV10 relaxation in a fixed cell, 3 runs (cell with vacuum): from 40 s (56 atoms, 4 k-points, 5 steps) to 92 s (84 atoms, 4 k-points, 7 steps) on 16 vCPUs, summing to 3.5 min.", "r²SCAN+rVV10 single point, 6 runs: from 13 s (14 atoms, 48 k-points) to 97 s (42 atoms, 8 k-points, cell with vacuum) on 4 vCPUs, summing to 3.8 min.", "r²SCAN+rVV10 single point, 10 runs: from 21 s (56 atoms, 2 k-points, cell with vacuum) to 7.5 min (84 atoms, 27 k-points, cell with vacuum) on 16 vCPUs, summing to 17 min.", "r²SCAN+rVV10 single point with band energies, 2 runs (cell with vacuum): 2.3 min (70 atoms, 8 k-points, bands at 14 k-points) and 2.5 min (84 atoms, 4 k-points, bands at 12 k-points) on 16 vCPUs.", "r²SCAN+rVV10 single point with band energies (14 atoms, 24 k-points, bands at 1 k-point): 14 s on 4 vCPUs (Intel Xeon).", "HSE06 single point with band energies (14 atoms, 24 k-points, bands at 4 k-points): 24 s on 16 vCPUs (AMD EPYC).", "HSE06 single point, 2 runs (2 k-points, cell with vacuum): 50 s (42 atoms) and 2.0 min (56 atoms) on 16 vCPUs (AMD EPYC).", "Together these used 11 vCPU-hours.", "These runs were for 4 cuts of its faces together."]}}